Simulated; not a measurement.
{"formula": "Ba3CaRu2O9", "space_group": "P6_3/mmc", "property": "Mössbauer parameters", "of": {"nucleus": "99Ru"}, "method": {"name": "r²SCAN", "program": "dft", "known_error": "In our tests its isomer shifts missed 11 measured ones by 0.06 mm/s on average, of a range of 1.9."}, "notes": ["The parameters are for atoms at rest. Velocities are for the γ ray of 89.4 keV. The coupling is eQVzz, for the excited level's tabulated quadrupole moment Q of +231 mb (Stone, IAEA, INDC(NDS)-0833, 2021).", "The hyperfine field rests on the calculated magnetic order, leaves out its orbital and dipolar parts, which can be as large, and isn't given as a value. In our tests on two oxides, with parallel spins, it was 0.9 and 2.9 times the measured one.", "The isomer shift is against Ru metal, from the density at the nucleus by a straight line that is fitted to the measured shifts of 11 sites. Four of those are complex ions, which we calculated in salts of our own choice. We haven't compared this nucleus's calculated couplings with measured ones.", "The gradients are those of the magnetic state, whose order, uneven filling of the orbitals or slight distortion can give a site a gradient or an asymmetry that the structure's symmetry forbids.", "The gradient at Ru depends on how its open d shell is filled, which spin–orbit coupling, left out here, can change. In our tests on four salts of Fe with nearly degenerate d orbitals, the splittings were mostly 1.6 to 3 times too large.", "The remaining notes are on the crystal's structure and ground state.", "r²SCAN can choose the wrong magnetic order, or give one to a crystal that really has none."], "caution": "The crystal's structure or ground state is in some doubt; see the notes after the results.", "structure": {"cell": {"a": 5.906, "c": 14.592}, "sites": [["Ba", "2b", 0, 0, 0.25], ["Ba", "4f", "1/3", "2/3", 0.0954], ["Ca", "2a", 0, 0, 0], ["Ru", "4f", "1/3", "2/3", 0.6585], ["O", "6h", 0.5155, 0.031, 0.25], ["O", "12k", 0.1779, 0.3558, 0.5896]], "relaxed_in": "r²SCAN", "starting_structure": "a measured one from the Crystallography Open Database"}, "values": {"sites": {"Ru": {"isomer_shift_mm_per_s": 0.09, "quadrupole_coupling_mm_per_s": -0.02, "Vzz_1e21_V_per_m2": -0.3, "asymmetry": 0, "Vzz_axis": "along c", "contact_hyperfine_field_T": null}}}, "ground_state": {"method": "r²SCAN", "program": "dft", "energy_above_hull_meV_per_atom": 0, "magnetic_order": "antiferromagnetic"}, "notes_on_the_results": {"notes": ["At Ru the calculation gives a contact hyperfine field of size 47.0 T.", "By Löwdin's projections, Ru's d orbitals hold 6.02 electrons, and dxy + dx²−y² − (dxz + dyz)/2 − dz² is 0.00, with z along the axis of Vzz. These counts move charge from anions to cations, so they compare only between sites with like neighbours, and to about 0.03 electron. A positive imbalance makes Vzz more positive, but uneven p orbitals, which aren't counted, often outweigh it.", "The remaining notes are on the crystal's structure and ground state.", "Without a U, the gap in r²SCAN of a compound with moments on an open d shell can be several times too narrow.", "The ground state leaves out spin–orbit coupling, which is strong on Ru, and can change or remove the moments, and with them the order and any gap."]}, "run_times": {"this_property": ["r²SCAN single point with electric field gradients (30 atoms, 147 k-points, spin-polarised): 33 s on 16 vCPUs (AMD EPYC).", "r²SCAN single point (30 atoms, 147 k-points, spin-polarised): 37 s on 16 vCPUs (AMD EPYC).", "Together these used 19 vCPU-minutes."]}}